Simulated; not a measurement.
{"formula": "BaMg6In4", "space_group": "P-6m2", "property": "Bader charges", "method": {"name": "r²SCAN, with Bader's analysis of the density", "program": "our DFT code", "known_error": "In our tests on over 100 crystals, our DFT code's and VASP's mean charges of an element differed by 0.01 e in the median, and by about 0.3 e at most, in perchlorates, where our DFT code's match a calculation with all the electrons."}, "notes": ["Sites are numbered by element in the order of the structure's list, and are given only where an element's atoms differ by 0.05 e or more.", "A Bader charge is not an oxidation state: in a salt it's usually smaller, and in an alloy it also counts how the atoms share the space.", "Our own script averages the atoms' charges, and gives any maximum of the density on a bond between two like atoms of a non-metal or metalloid to those atoms.", "Electrons between the atoms, as in an electride, count as an atom's unless the density has a maximum there."], "structure": {"cell": {"a": 8.349, "c": 4.705}, "sites": [["Ba", "1a", 0, 0, 0], ["Mg", "3j", 0.5338, 0.4662, 0], ["Mg", "3k", 0.2079, 0.7921, 0.5], ["In", "1c", "1/3", "2/3", 0], ["In", "3k", 0.7975, 0.2025, 0.5]], "relaxed_in": "r²SCAN", "starting_structure": "a calculated one from the Alexandria database"}, "values": {"mean_charges_e": {"Ba": 1.19, "Mg": 1.36, "In": -2.34}, "charges_of_unlike_sites_e": {"Mg1": 1.4, "Mg2": 1.32, "In1": -3.34, "In2": -2.01}, "mean_basin_volumes_Å3": {"Ba": 31.3, "Mg": 9.4, "In": 49.1}}, "ground_state": {"method": "r²SCAN", "program": "our DFT code", "energy_above_hull_meV_per_atom": 9, "magnetic_order": "none"}, "run_times": {"this_property": ["Our DFT code, r²SCAN single point with Bader charges (11 atoms, 396 k-points): 37 s on 4 vCPUs (AMD EPYC)."]}}